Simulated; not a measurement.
{"series": "Loss of a proton from Hf(IV) with 1 × malonate, at a net charge of q", "what_changes": "the net charge q, by protons", "about": "These values are gathered from the members' own records, and the series may have further members that aren't given here. A pair of members is compared in the methods that have both. The methods disagree on it if two put it in opposite orders, each by more than any stated margin, and it's otherwise too close to tell if one is within that margin. Signs are counted likewise. A percentage is null where the mean size is within the margin. Agreement between methods doesn't show that they're right.", "quantities": [{"quantity": "pKa, with 12 outer waters", "methods_and_checks": ["Single points in def2-TZVPD and SMD water, with any CCSD(T) in a local approximation (DLPNO) and near its basis limit, on B3LYP-D4's structures and vibrations of the lowest forms that a learned potential proposed, at 25 °C. Any CCSD(T) has ωB97M-V's outer waters. All methods share their arrangements, which scatter by about 6 kJ/mol a solute, so small differences between members may be chance. Against 183 pKa values of complexes and oxoacids that were measured, or follow from measured constants, ωB97M-V's values with 12 outer waters were 1.6 powers of ten off on average (26% of their mean size), with a mean error of −0.3. The other methods' average misses were: PBE0-D3(BJ) 2.2, r²SCAN-D4 2.6, CCSD(T) 2.1 (on 81). Between like-charged cases that differ only in the ion or the ligand, the 1548 changes were off by 55% of their measured mean size, and 90% of the 1221 of a power of ten or more had the right sign. Within one oxidation state, the 563 changes were off by 80% of their measured mean size, and 85% of the 362 of a power of ten or more had the right sign. The check of ωB97M-V, whose marks were 2 powers of ten, 50% and 85%, was missed. "], "members": [{"member": "q = +2", "note": "[Hf(C₃H₂O₄)(H₂O)₆]²⁺ ⇌ [Hf(C₃H₂O₄)(OH)(H₂O)₅]⁺ + H⁺.", "ωB97M-V": 3.1, "PBE0-D3(BJ)": 2.8, "r²SCAN-D4": 1.4}, {"member": "q = 0", "note": "[Hf(C₃H₂O₄)(OH)₂(H₂O)₄] ⇌ [Hf(C₃H₂O₄)(OH)₃(H₂O)]⁻ + 2 H₂O + H⁺.", "ωB97M-V": 4.4, "PBE0-D3(BJ)": -0.8, "r²SCAN-D4": 2.7}], "agreement": {"margin": 0.5, "all methods": {"on_each_member's_sign": {"agree": 1, "disagree": 1}, "on_each_pair's_order": {"agree": 0, "disagree": 1}}, "PBE0-D3(BJ) against ωB97M-V": {"on_each_member's_sign": {"agree": 1, "disagree": 1}, "on_each_pair's_order": {"agree": 0, "disagree": 1}, "mean_difference": -2.75, "mean_absolute_difference_as_percent_of_the_mean_size": 73.3, "mean_absolute_difference_in_changes_between_members_as_percent_of_their_mean_size": 376.9}, "r²SCAN-D4 against ωB97M-V": {"on_each_member's_sign": {"agree": 2, "disagree": 0}, "on_each_pair's_order": {"agree": 1, "disagree": 0}, "mean_difference": -1.7, "mean_absolute_difference_as_percent_of_the_mean_size": 45.3, "mean_absolute_difference_in_changes_between_members_as_percent_of_their_mean_size": 0.0}}}, {"quantity": "pKa, with no outer waters", "methods_and_checks": ["Single points in def2-TZVPD and SMD water, with any CCSD(T) in a local approximation (DLPNO) and near its basis limit, on B3LYP-D4's structures and vibrations of the lowest forms that a learned potential proposed, at 25 °C. Each species' form was chosen by ωB97M-V, allowing for outer waters, and so needn't be its lowest without them, or in another method. Against 184 pKa values of complexes and oxoacids that were measured, or follow from measured constants, ωB97M-V's values with no outer waters were 3.7 powers of ten off on average (61% of their mean size), with a mean error of −1.6. The other methods' average misses were: PBE0-D3(BJ) 3.7, r²SCAN-D4 3.6, LC-ωPBE-D3(BJ) 3.8, CCSD(T) 4.3 (on 98). Between like-charged cases that differ only in the ion or the ligand, the 1583 changes were off by 91% of their measured mean size, and 87% of the 1256 of a power of ten or more had the right sign. Within one oxidation state, the 564 changes were off by 118% of their measured mean size, and 85% of the 363 of a power of ten or more had the right sign. The check of ωB97M-V, whose marks were 2 powers of ten, 50% and 85%, was missed. "], "members": [{"member": "q = +2", "note": "[Hf(C₃H₂O₄)(H₂O)₆]²⁺ ⇌ [Hf(C₃H₂O₄)(OH)(H₂O)₅]⁺ + H⁺.", "ωB97M-V": -1.7, "PBE0-D3(BJ)": 0.9, "r²SCAN-D4": -0.3, "LC-ωPBE-D3(BJ)": 1.2}, {"member": "q = 0", "note": "[Hf(C₃H₂O₄)(OH)₂(H₂O)₃] ⇌ [Hf(C₃H₂O₄)(OH)₃(H₂O)]⁻ + H₂O + H⁺.", "ωB97M-V": 0.5, "PBE0-D3(BJ)": 2.1, "r²SCAN-D4": 2.2, "LC-ωPBE-D3(BJ)": 2.1, "CCSD(T)": 1.8}], "agreement": {"margin": 0.5, "all methods": {"on_each_member's_sign": {"agree": 0, "disagree": 1, "too_close_to_tell": 1}, "on_each_pair's_order": {"agree": 1, "disagree": 0}}, "PBE0-D3(BJ) against ωB97M-V": {"on_each_member's_sign": {"agree": 0, "disagree": 1, "too_close_to_tell": 1}, "on_each_pair's_order": {"agree": 1, "disagree": 0}, "mean_difference": 2.1, "mean_absolute_difference_as_percent_of_the_mean_size": 190.9, "mean_absolute_difference_in_changes_between_members_as_percent_of_their_mean_size": 45.5}, "r²SCAN-D4 against ωB97M-V": {"on_each_member's_sign": {"agree": 0, "disagree": 0, "too_close_to_tell": 2}, "on_each_pair's_order": {"agree": 1, "disagree": 0}, "mean_difference": 1.55, "mean_absolute_difference_as_percent_of_the_mean_size": 140.9, "mean_absolute_difference_in_changes_between_members_as_percent_of_their_mean_size": 13.6}, "LC-ωPBE-D3(BJ) against ωB97M-V": {"on_each_member's_sign": {"agree": 0, "disagree": 1, "too_close_to_tell": 1}, "on_each_pair's_order": {"agree": 1, "disagree": 0}, "mean_difference": 2.25, "mean_absolute_difference_as_percent_of_the_mean_size": 204.5, "mean_absolute_difference_in_changes_between_members_as_percent_of_their_mean_size": 59.1}}}]}